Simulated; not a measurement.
{"formula": "Rb2Cd2Te2Se", "space_group": "C2/m", "property": "Bader charges", "method": {"name": "r²SCAN+rVV10, with Bader's analysis of the density", "program": "our DFT code", "known_error": "In our tests on over 100 crystals, our DFT code's and VASP's mean charges of an element differed by 0.01 e in the median, and by about 0.3 e at most, in perchlorates, where our DFT code's match a calculation with all the electrons."}, "notes": ["A Bader charge is not an oxidation state: in a salt it's usually smaller, and in an alloy it also counts how the atoms share the space.", "Our own script averages the atoms' charges, and gives any maximum of the density on a bond between two like atoms of a non-metal or metalloid to those atoms.", "The values leave out spin–orbit coupling.", "The remaining notes are on the crystal's structure and ground state.", "The gap in r²SCAN+rVV10 is typically 20 to 30% too narrow, by our tests.", "With spin–orbit coupling a gap in r²SCAN+rVV10 is usually too narrow, so it needn't be nearer the real one than the gap without."], "structure": {"cell": {"a": 14.83, "b": 4.605, "c": 8.654, "beta": 122.02}, "sites": [["Rb", "4i", 0.4423, 0, 0.6802], ["Cd", "4i", 0.1941, 0, 0.0775], ["Te", "4i", 0.1834, 0, 0.7276], ["Se", "2a", 0, 0, 0]], "relaxed_in": "r²SCAN+rVV10", "starting_structure": "a calculated one from the Alexandria database"}, "values": {"mean_charges_e": {"Rb": 0.8, "Cd": 0.64, "Te": -0.88, "Se": -1.13}, "mean_basin_volumes_Å3": {"Rb": 30.6, "Cd": 23.2, "Te": 51.8, "Se": 39.4}}, "ground_state": {"method": "r²SCAN+rVV10", "program": "our DFT code", "energy_above_hull_meV_per_atom": 20, "magnetic_order": "none"}, "run_times": {"this_property": ["Our DFT code, r²SCAN+rVV10 single point with Bader charges (7 atoms, 189 k-points): 40 s on 4 vCPUs (Intel Xeon)."]}}